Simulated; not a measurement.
{"formula": "HgCd3Te4", "space_group": "P-4m2", "property": "lattice thermal conductivity", "of": {"temperature_K": 300}, "method": {"name": "the phonons' Boltzmann equation with three-phonon, four-phonon and isotope scattering, and wave-like tunnelling between branches, on forces from r²SCAN+rVV10", "program": "The DFT code, phono3py 4.13 and FourPhonon 1.3, with our own scripts for the force constants", "known_error": "In our test of r²SCAN near 300 K on 7 crystals with such strongly damped phonons, it was typically a factor of 1.4 from the measured value, and mostly too low."}, "notes": ["Hg and Cd are ordered here on sites with like surroundings, over which a real sample may mix them at random. The conductivity is the ordered model's. Scattering by disorder is left out, so the disordered alloy's may be several times lower, above all where it mixes unlike masses.", "The conductivity is a mean over directions, for the perfect lattice as it is at 0 K, whether or not that survives to this temperature.", "The force constants were fitted to the forces in 140 randomly displaced supercells, with Born charges found by perturbation theory with r²SCAN.", "The strongest bonds set the cubic forces' share, which says little of a loosely held atom.", "The carriers' medians are weighted by the heat that each mode carries, and that of the free path needn't be the product of the other two. These medians follow whichever modes still carry the heat, so more scattering can raise them.", "Branches are counted from the lowest at each wavevector.", "The phonons' mesh has 1,445 wavevectors, and a listed mode's share of the heat is that of all its equivalent wavevectors together. The modes nearest Γ also stand for the longer waves that the mesh misses, so their shares, and those of the lowest frequencies, depend on the mesh. The four-phonon rates are sampled at random, so the lifetime and share of a mode that is scattered mostly that way can be far off.", "Tunnelling between branches is in the conductivity, and is left out of the shares of the heat and of the medians. Tunnelling isn't calculated again for any figure in grains, with one isotope or without four-phonon scattering.", "The grains' walls are taken to scatter every phonon.", "Wavevectors q are in the reciprocal axes of the conventional cell.", "The values leave out spin–orbit coupling.", "The remaining notes are on the crystal's structure and ground state.", "The ground state's two gaps alone don't show whether spin–orbit coupling has inverted the bands.", "Without spin–orbit coupling, a narrow gap in r²SCAN+rVV10 of a compound of Sb, Te, Hg or Tl can be too wide as well as too narrow.", "With spin–orbit coupling a gap in r²SCAN+rVV10 is usually too narrow, unless the bands are inverted, so it needn't be nearer the real one than the gap without."], "caution": "Some of these results are doubtful; see the notes after them.", "structure": {"cell": {"a": 4.611, "c": 13.03}, "sites": [["Hg", "1a", 0, 0, 0], ["Cd", "1d", 0, 0, 0.5], ["Cd", "2f", 0.5, 0.5, 0.2501], ["Te", "2g", 0, 0.5, 0.1256], ["Te", "2g", 0, 0.5, 0.625]], "relaxed_in": "r²SCAN+rVV10", "starting_structure": "a calculated one from the Alexandria database"}, "values": {"conductivity_W_per_m_K": 1.0, "conductivity_by_axis_W_per_m_K": {"a": 1.1, "b": 1.1, "c": 0.84}, "isotopically_pure_conductivity_W_per_m_K": 1.0, "conductivity_in_100_nm_grains_W_per_m_K": 0.79, "lattice_thermal_diffusivity_mm2_per_s": 0.89, "isochoric_heat_capacity_MJ_per_m3_K": 1.17, "heat_carriers": {"median_free_path_nm": 15, "median_speed_km_per_s": 1.5, "median_lifetime_ps": 9.2, "percent_of_heat_capacity_that_carries_half_the_heat": 1.4}, "frequency_below_which_heat_is_carried_cm-1": {"50%": 30, "90%": 76}, "percent_of_heat_by_frequency_cm-1": {"0 to 10": 16, "10 to 20": 23, "20 to 30": 12, "30 to 40": 17, "40 to 50": 9, "50 to 60": 5, "60 to 70": 6, "70 to 80": 4, "80 to 90": 4, "over 90": 4}, "percent_of_heat_by_branch": {"1": 17, "2": 17, "3": 9, "4": 5, "5": 7, "6": 4, "7 to 24": 41}, "modes_that_carry_the_most_heat": [{"branch": 3, "at": "q = (0, 0, 1/5)", "equivalent_wavevectors": 2, "frequency_cm-1": 15, "speed_km_per_s": 2.9, "lifetime_ps": 100, "percent_of_heat": 4.0}, {"branch": 2, "at": "q = (1/17, 0, 0)", "equivalent_wavevectors": 4, "frequency_cm-1": 8, "speed_km_per_s": 1.8, "lifetime_ps": 140, "percent_of_heat": 3.3}, {"branch": 1, "at": "q = (1/17, 0, 0)", "equivalent_wavevectors": 4, "frequency_cm-1": 4, "speed_km_per_s": 1.0, "lifetime_ps": 350, "percent_of_heat": 2.6}, {"branch": 3, "at": "q = (1/17, 0, 0)", "equivalent_wavevectors": 4, "frequency_cm-1": 14, "speed_km_per_s": 3.1, "lifetime_ps": 32, "percent_of_heat": 2.2}, {"branch": 1, "at": "q = (2/17, 1/17, 1/5)", "equivalent_wavevectors": 16, "frequency_cm-1": 13, "speed_km_per_s": 1.4, "lifetime_ps": 56, "percent_of_heat": 2.1}, {"branch": 2, "at": "q = (1/17, 0, 1/5)", "equivalent_wavevectors": 8, "frequency_cm-1": 9, "speed_km_per_s": 1.4, "lifetime_ps": 73, "percent_of_heat": 2.0}, {"branch": 1, "at": "q = (1/17, 1/17, 0)", "equivalent_wavevectors": 4, "frequency_cm-1": 8, "speed_km_per_s": 1.5, "lifetime_ps": 120, "percent_of_heat": 1.9}, {"branch": 1, "at": "q = (1/17, 0, 1/5)", "equivalent_wavevectors": 8, "frequency_cm-1": 9, "speed_km_per_s": 1.5, "lifetime_ps": 58, "percent_of_heat": 1.8}], "heat_capacity_weighted_anharmonic_linewidth_percent_of_frequency": 4.4, "that_linewidth_without_four_phonon_scattering_percent": 2.8, "cubic_forces_at_classical_thermal_displacements_percent_of_harmonic": 25, "four_phonon_percent_of_heat_carrying_phonons_scattering": 36, "tunnelling_percent_of_conductivity": 8}, "ground_state": {"method": "r²SCAN+rVV10", "program": "dft", "energy_above_hull_meV_per_atom": 3, "magnetic_order": "none"}, "notes_on_the_results": {"notes": ["The conductivity would be 83% higher without four-phonon scattering, and 1% lower in the relaxation-time approximation. The rise without four-phonon scattering is more than those collisions' share suggests, partly since it rests on modes with little other scattering, which are sampled coarsely.", "Our own correction for the longest sound waves, which phono3py's mesh samples poorly, gives 9% of the conductivity.", "At 300 K its phonons are strongly damped. Heat then also shifts their frequencies, which is left out, and can change the value by a third or more.", "The fitted force constants give no imaginary phonon.", "Its harmonic spectrum, by frozen waves, leaves it unsettled whether any mode is imaginary."]}, "run_times": {"this_property": ["Drawing of randomly displaced supercells: 1 s on 4 vCPUs (Intel Xeon).", "r²SCAN+rVV10 single point, 144 runs: from 8 s (40 atoms, 4 k-points) to 34 s (40 atoms, 18 k-points) on 16 vCPUs (AMD EPYC), summing to 36 min.", "r²SCAN DFPT permittivity and Born charges with their ground state (8 atoms, 128 k-points, 128-point k-mesh for the density and further k-points of its own for the field's response): 31 s on 16 vCPUs (AMD EPYC).", "phono3py and FourPhonon, phonon Boltzmann transport with three-phonon scattering and randomly sampled four-phonon processes, after a fit of force constants to given forces (8 atoms, 1,445 three-phonon q-points): 2.6 min on 16 vCPUs (AMD EPYC).", "Together these used 10 vCPU-hours."]}}